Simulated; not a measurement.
{"material": "amorphous Ge₁₂Sb₁₁Te₇₂Se₅", "nominal_atomic_percent": {"Ge": 12.0, "Sb": 11.0, "Se": 5.0, "Te": 72.0}, "how_its_cells_were_made": "A learned potential (a NEP) cooled 6 melts of about 100 atoms (starting temperature 1200 K) at 0.7 K/ps, under 0.3 GPa, and another, PET-MAD, annealed them. VASP, in r²SCAN+rVV10 without spin, then relaxed each glass's atoms and volume at 0 K. The melts were cooled under a load, which was chosen to bring six trial glasses near their measured densities. So fast a quench leaves more disorder than a real glass has, and the composition may really crystallise or unmix.", "cell": "Number 5 of 6. One cell's values scatter about the glass's.", "atoms_in_the_cell": {"Ge": 12, "Sb": 10, "Se": 5, "Te": 71}, "structure": {"method": "A learned potential's quench, last relaxed in r²SCAN+rVV10 by our DFT code.", "cubic_cell_side_angstrom": 15.041, "positions_angstrom": {"Ge": [[11.89, 10.27, 14.07], [6.95, 5.76, 13.55], [8.84, 12.49, 0.21], [4.3, 6.45, 11.16], [4.45, 11.15, 6.57], [10.19, 3.87, 12.94], [12.72, 13.93, 0.18], [5.88, 13.38, 2.4], [12.03, 11.04, 2.98], [7.4, 5.89, 1.99], [7.7, 6.2, 11.17], [2.82, 13.94, 4.68]], "Sb": [[2.19, 9.2, 9.26], [5.37, 14.33, 13.59], [3.75, 2.44, 12.29], [5.6, 10.25, 0.15], [0.14, 12.31, 7.56], [0.25, 2.28, 7.75], [13.95, 8.19, 1.58], [13.38, 5.72, 7.6], [12.14, 7.13, 12.11], [5.61, 1.62, 5.05]], "Se": [[14.07, 3.75, 9.47], [7.66, 7.39, 0.12], [5.91, 5.09, 10.0], [12.03, 12.55, 13.4], [4.03, 1.38, 14.62]], "Te": [[9.26, 7.74, 7.66], [5.9, 15.02, 9.68], [7.85, 8.54, 9.95], [2.52, 8.08, 5.14], [5.06, 8.97, 11.3], [10.29, 9.32, 12.26], [2.91, 2.67, 9.02], [14.08, 8.82, 13.77], [0.4, 1.8, 0.26], [1.87, 5.2, 1.96], [12.19, 2.15, 12.42], [2.87, 12.27, 8.42], [3.94, 0.07, 6.7], [11.32, 5.74, 14.46], [9.27, 0.93, 3.1], [0.25, 13.82, 5.1], [7.84, 3.43, 14.42], [3.05, 14.97, 10.95], [11.52, 1.21, 14.97], [0.71, 2.68, 12.53], [3.83, 11.58, 4.07], [10.81, 9.46, 1.26], [3.83, 12.44, 0.57], [10.05, 5.17, 10.59], [6.75, 2.69, 7.49], [3.52, 0.41, 2.68], [10.79, 10.57, 5.25], [7.24, 11.54, 13.18], [0.49, 5.41, 13.14], [2.98, 9.13, 13.29], [14.33, 14.72, 9.12], [4.57, 8.53, 6.91], [4.28, 5.6, 13.67], [0.41, 4.67, 5.53], [6.78, 5.28, 6.04], [10.95, 12.03, 9.21], [11.17, 4.15, 6.68], [13.13, 1.79, 3.42], [4.43, 8.08, 2.71], [9.77, 4.86, 2.56], [3.0, 5.04, 7.46], [14.38, 4.99, 0.71], [1.92, 6.34, 10.04], [10.52, 1.31, 9.5], [11.47, 13.5, 2.47], [0.19, 14.43, 11.74], [7.45, 11.13, 2.23], [6.94, 7.55, 3.98], [4.1, 4.19, 4.82], [11.09, 13.49, 6.87], [15.01, 10.45, 10.58], [6.44, 12.23, 9.78], [7.64, 14.35, 4.56], [9.84, 14.08, 10.83], [1.85, 2.54, 3.89], [13.23, 4.64, 3.65], [0.41, 8.91, 7.13], [14.6, 10.74, 2.66], [1.78, 7.95, 1.24], [9.02, 0.44, 7.28], [13.26, 7.45, 4.83], [6.92, 11.87, 7.11], [7.34, 14.86, 0.51], [7.04, 1.15, 11.9], [11.85, 8.09, 8.59], [10.56, 7.86, 4.43], [1.72, 11.49, 12.5], [5.68, 3.99, 1.47], [8.53, 3.29, 4.52], [0.35, 14.14, 0.2], [12.47, 1.75, 6.14]]}}, "density": {"method": "The volume that VASP's r²SCAN+rVV10 gave after the learned potential's quench.", "known_error": "It was about 4% under the measured density in 32 chalcogenide glasses and films.", "g_per_cm3": 5.63}, "thermal_conductivity": {"method": "Calculated by the harmonic theory of Allen and Feldman, in r²SCAN+rVV10 without spin, by our plane-wave PAW DFT code. That relaxed the cell's atoms again at its volume, to 0.003 eV/Å, and found its force constants by perturbation theory, at 300 eV and Γ. They were interpolated to 4×4×4 wavevectors. The long-ranged forces of the Born charges are left out in this cell, where the filled and empty levels at that k-point, which may be a defect's, lie within 0.5 eV, and the levels there are smeared by 0.05 eV. A mode's diffusivity sums its couplings to the others by the heat flux, and we gave that sum's delta function a Gaussian's standard deviation of 0.28 meV, which is four spacings of the lower half of the modes. The modes have Bose–Einstein statistics, and the structure is frozen at every temperature. Anharmonicity, the long free paths of sound waves, any electrons' heat and a film's interfaces are left out.", "known_error": "It usually reads low, and it failed its check on changes. For about 35 chalcogenide glasses and films at room temperature, it gave a median of about 0.75 of the measured value, and 0.6 to 1.15 for eight in ten. Most bulk selenides read about 0.7, as did Ge₂Sb₂Te₅, the best-measured film, while one laboratory's films and two Te-rich glasses mostly read high. It followed the changes among bulk Ge–Ga–Se glasses, but among like tellurides it did worse than assuming none. Other temperatures are unchecked, and many such glasses soften or crystallise below 600 K.", "cautions": ["Some of these results are doubtful; see the notes after them."], "at_300_k_w_per_m_k": 0.137, "along_x_y_and_z_at_300_k_w_per_m_k": [0.12, 0.145, 0.145], "by_temperature_w_per_m_k": {"100 K": 0.13, "150 K": 0.134, "200 K": 0.136, "250 K": 0.136, "300 K": 0.137, "400 K": 0.137, "500 K": 0.137, "600 K": 0.137}, "notes_on_the_results": {"cautions": ["In this cell, some interpolated modes away from Γ are imaginary, and are left out."]}}, "run_times": ["r²SCAN+rVV10 relaxation, perturbation theory and Allen–Feldman sums in our DFT code (98 atoms): 2,993 s on 16 vCPUs (AMD EPYC)."]}